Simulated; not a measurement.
{"formula": "ZrNiSb", "space_group": "F-43m", "property": "plasma frequency and Fermi velocity", "method": {"name": "r²SCAN", "program": "The DFT code and BoltzTraP2 26.3.1", "known_error": "In our tests on 28 metals, its plasma frequencies missed the measured ones by 13% in the median and were mostly too high, most of all in the magnets Fe and FeSn, at 1.7 and 2.6 times the measured."}, "notes": ["BoltzTraP2 interpolated the bands from 286 irreducible k-points. The sums over the Fermi surface are at 300 K, without spin–orbit coupling. The plasma frequency is Drude's, unscreened. All electrons are taken to have one mean free path λ, which isn't calculated. Correlations that make electrons heavier are left out."], "structure": {"cell": {"a": 6.114}, "sites": [["Zr", "4a", 0, 0, 0], ["Ni", "4c", 0.25, 0.25, 0.25], ["Sb", "4b", 0.5, 0.5, 0.5]], "relaxed_in": "r²SCAN", "starting_structure": "a calculated one from the Open Quantum Materials Database"}, "values": {"plasma_frequency_eV": 4.49, "rms_fermi_velocity_1e5_m_per_s": 5.12, "resistivity_times_mean_free_path_1e-16_ohm_m2": 12.7}, "ground_state": {"method": "r²SCAN", "program": "dft", "energy_above_hull_meV_per_atom": 37, "magnetic_order": "none"}, "notes_on_the_results": {"notes": ["On their own k-mesh, these sums have 0.56 states per eV and atom at the Fermi level."]}, "run_times": {"this_property": ["r²SCAN single point with band energies, 5 runs (3 atoms, 9×9×9 k-mesh): from 9 s (bands at 56 k-points) to 25 s (bands at 320 k-points) on 4 vCPUs (Intel Xeon), summing to 79 s.", "BoltzTraP2, band interpolation and Boltzmann transport, 3 runs (3 atoms, 3 bands): from 4 s (56 irreducible k-points) to 5 s (286 irreducible k-points) on 4 vCPUs (AMD EPYC), summing to 14 s.", "Together these used 6.2 vCPU-minutes."]}}